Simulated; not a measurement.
{"formula": "CuAu5Bi", "space_group": "P4/mmm", "property": "electric field gradients and quadrupole couplings", "method": {"name": "r²SCAN", "program": "dft", "known_error": "These runs use's own PAW data, which differ from the ground state's."}, "notes": ["Spin–orbit coupling is left out, which can move the gradients at and beside Au and Bi. In our tests it moved some heavy elements' by next to nothing, and Bi's in Bi₂Se₃ by over half."], "caution": "Some of these results are doubtful; see the notes after them.", "values": {"sites": {"Cu": {"Vzz_1e21_V_per_m2": -0.38, "asymmetry": 0.0, "isotope": "63Cu", "quadrupole_coupling_size_MHz": 2.01, "highest_NQR_line_MHz": 1.0}, "Au1": {"Vzz_1e21_V_per_m2": -5.76, "asymmetry": 0.0, "isotope": "197Au", "quadrupole_coupling_size_MHz": 76.1, "highest_NQR_line_MHz": 38.1}, "Au2": {"Vzz_1e21_V_per_m2": 7.61, "asymmetry": 0.01, "isotope": "197Au", "quadrupole_coupling_size_MHz": 101, "highest_NQR_line_MHz": 50.3}, "Bi": {"Vzz_1e21_V_per_m2": 8.6, "asymmetry": 0.0, "Vzz_axis": "along c", "isotope": "209Bi", "quadrupole_coupling_size_MHz": 87.8, "highest_NQR_line_MHz": 14.6}}}, "structure": {"cell": {"a": 3.978, "c": 8.659}, "sites": [["Cu", "1a", 0, 0, 0], ["Au", "1c", 0.5, 0.5, 0], ["Au", "4i", 0, 0.5, 0.2349], ["Bi", "1d", 0.5, 0.5, 0.5]], "relaxed_in": "r²SCAN", "starting_structure": "a calculated one from the Alexandria database"}, "ground_state": {"method": "r²SCAN", "program": "dft", "energy_above_hull_meV_per_atom": 70, "magnetic_order": "none"}, "notes_on_the_results": {"notes": ["The gradients are for atoms at rest. Vzz is the tensor's principal value of largest size. A coupling is the size of eQVzz/h, for the isotope's tabulated quadrupole moment Q (Stone, IAEA, INDC(NDS)-0833, 2021, and for Bi arXiv:2503.19488). A site's number counts its element's sites in the structure's order.", "By Löwdin's projections in the DFT code, Bi's p orbital along the axis of Vzz holds 1.11 electrons, and the two across it 1.09 each on average. These counts move charge from anions to cations, so they compare only between sites with like neighbours, and to about 0.03 electron. In our tests an imbalance of under 0.2 electron followed the gradient poorly.", "The gradient at Au1 and Au2 is less sure than the known error says. Those of linear gold(I) were 11 to 38% too small, and those of square-planar gold(III) up to 1.9 mm/s off, most of all where the measured one is near zero.", "At Cu, Au1 and Au2, a coarser mesh of k-points may change the gradient by up to a quarter, or by 0.04 × 10²¹ V/m² where it is small."]}, "run_times": {"this_property": ["r²SCAN single point with electric field gradients (7 atoms, 2,890 k-points): 68 s on 4 vCPUs (Intel Xeon).", "r²SCAN single point with electric field gradients on a coarser k-mesh as a check (7 atoms, 1,280 k-points): 38 s on 4 vCPUs (Intel Xeon).", "r²SCAN single point (7 atoms, 648 k-points): 18 s on 4 vCPUs (AMD EPYC).", "Together these used 8.3 vCPU-minutes."]}}